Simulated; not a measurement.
{"formula": "AlTi2O5", "space_group": "Cmcm", "property": "surface energy and work function", "of": {"face": "(0 0 1)", "termination": "half a plane of AlO, with O at 1.27 Å beneath it as cut"}, "method": {"name": "r²SCAN on a slab", "program": "dft", "known_error": "In our r²SCAN tests on four faces of Fe and Ni, work functions were 0.25 to 1.0 eV too low, and Fe's mean surface energy matched measurement; other magnets' are untested."}, "notes": ["The slab was started in the crystal's magnetic order, and no other was tried at the face.", "The surface stress is rough: in our test on one face of a metal, it went from 0.8 to 1.9 N/m with the mesh and the thickness.", "The moments are sizes, for each element's outermost atoms, however deep those lie. Each is within a sphere whose radius is about 0.4 of its atom's shortest bond, so a change in that bond at the face changes the value by that alone.", "The cut leaves half of one plane on each side, and a face that ends in a whole plane can have very different values.", "The cut breaks 11.1 Al–O (1.84 to 1.98 Å) and 5.5 Ti–O (2.13 Å) bonds per nm², for the two new faces together.", "The slab's atoms weren't shaken in DFT, so any distortion that orders the orbitals at the face may have been missed. In our tests with a U on six faces whose ions have a choice of orbitals, shaking lowered two surface energies, by 12 and 23%.", "The slab is bare and stoichiometric. A learned potential (PET-OMat) chose its cut and starting positions, from which r²SCAN relaxed it. A reconstruction may have been missed, and no other thickness was tried.", "The remaining notes are on the crystal's structure and ground state.", "Without a U, r²SCAN can turn an insulating oxide or halide with moments into a metal.", "r²SCAN can give a metal moments that are too large, or that the real one lacks, and can choose the wrong order."], "caution": "Some of these results are doubtful; see the notes after them.", "values": {"surface_energy_J_per_m2": 1.3, "work_function_eV": 2.78, "tensile_surface_stress_averaged_over_directions_N_per_m": 1.1, "outer_atoms_move_out_from_slab_middle_A": {"Al": -0.26, "O": 0.02}, "moment_within_spheres_of_topmost_atoms_μB": {"Ti": 0.28}, "their_moment_within_spheres_in_the_crystal_μB": {"Ti": 0.34}}, "structure": {"cell": {"a": 3.714, "b": 9.712, "c": 9.615}, "sites": [["Al", "4c", 0, 0.1915, 0.25], ["Ti", "8f", 0, 0.1319, 0.5693], ["O", "4c", 0, 0.7415, 0.25], ["O", "8f", 0, 0.0542, 0.1182], ["O", "8f", 0, 0.3127, 0.085]], "relaxed_in": "r²SCAN", "starting_structure": "a calculated one from the Alexandria database", "slab": {"atoms": 64, "thickness_A": 19.2, "surface_cell": {"a": 3.71, "b": 9.71, "gamma": 90.0}}}, "ground_state": {"method": "r²SCAN", "program": "dft", "energy_above_hull_meV_per_atom": 28, "magnetic_order": "ferromagnetic"}, "notes_on_the_results": {"notes": ["In r²SCAN+U (U = 1.4 eV on Ti) the crystal has a gap of 0.19 eV. Here it's relaxed and cut without the U, which our slabs keep only for closed shells, or for magnets with a clear gap. The slab's d or f electrons may still have settled in other orbitals than the crystal's, which isn't checked directly.", "Another cut of this face gives 1.34 J/m²."]}, "run_times": {"this_property": ["The learned potential PET-OMat, first guess at the structure, which DFT may not use (16 atoms): 14 s on 4 vCPUs (AMD EPYC).", "The learned potential PET-OMat, screening and relaxations of candidate slabs, 4 runs: from 44 s (at most 96 atoms, 1 face) to 4.5 min (at most 96 atoms, 14 faces) on 16 vCPUs (Intel Xeon), summing to 9.4 min.", "r²SCAN relaxation in a fixed cell, 4 runs (spin-polarised, cell with vacuum): from 77 s (32 atoms, 100 k-points, 8 steps) to 6.9 min (64 atoms, 40 k-points, 8 steps) on 16 vCPUs (AMD EPYC), summing to 16 min.", "r²SCAN single point, 8 runs (spin-polarised): from 34 s (16 atoms, 1,575 k-points) to 5.1 min (64 atoms, 90 k-points, cell with vacuum) on 16 vCPUs (AMD EPYC), summing to 20 min.", "Together these used 12 vCPU-hours.", "These runs were for 4 cuts of its faces together."]}}